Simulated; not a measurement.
{"formula": "V4Co5Sb5", "space_group": "I-4", "property": "relaxed structure and formation energy", "method": {"name": "r²SCAN", "program": "dft", "known_error": "On compounds other than oxides and halides in our tests, it missed measured formation enthalpies by 0.06 eV per atom and volumes by 1.6% on average. Its competing phases and elements may have used one too. Put on one zero, their energies agreed within 0.13 meV per atom in nine of ten, but about one magnetic run in fifty ended in another state."}, "notes": ["A learned potential took the relaxation's first steps, and DFT finished it. No distortion of lower symmetry was looked for, except any that an order of spins or orbitals brings, so the crystal may be unstable against one.", "The values with spin–orbit coupling rest on a further run, with no atom moved. All the others leave it out.", "The hull is built from a list of measured and predicted phases of these elements, in the same method. Most of those were relaxed by a learned potential and then loosely by DFT, which in a few left the potential's cell as it was.", "In our tests the cohesive energies of 22 transition metals missed by 0.4 eV per atom on average, and a compound carries its elements' errors in proportion.", "A label such as Co1 counts that element's sites, in the structure's order.", "Our list of phases has no other structure of this formula, so none was compared.", "r²SCAN puts the magnetic metals Cr, Fe and Co too low in energy beside many of their compounds, so one that has been made can seem unstable, most of all where that element is among its competing phases. In our tests, the formation energies of CoSb, Co₂P, Zr₂Co, HfCo₂, FeGe, FeSi and Cr₃Si lay about 0.1 to 0.2 eV per atom above measured ones, but those of Pt's alloys with Cr or Fe (CrPt₃, FePt, FePt₃ and Fe₃Pt) lay about as far below."], "caution": "Some of these results are doubtful; see the notes after them.", "structure": {"cell": {"a": 9.026, "c": 5.747}, "sites": [["V", "8g", 0.0972, 0.2005, 0.2585], ["Co", "2a", 0, 0, 0], ["Co", "8g", 0.1072, 0.7149, 0.473], ["Sb", "2c", 0, 0.5, 0.25], ["Sb", "8g", 0.0885, 0.2169, 0.7608]], "relaxed_in": "r²SCAN", "before_relaxation": {"source": "a calculated one from the Open Quantum Materials Database", "space_group": "I-4", "cell": {"a": 9.069, "c": 5.777}, "sites": [["V", "8g", 0.0973, 0.2007, 0.2576], ["Co", "2a", 0, 0, 0], ["Co", "8g", 0.1082, 0.7144, 0.473], ["Sb", "2c", 0, 0.5, 0.25], ["Sb", "8g", 0.0877, 0.2168, 0.7598]]}}, "values": {"formation_energy_eV_per_atom": -0.235, "energy_above_hull_meV_per_atom": 0, "cohesive_energy_eV_per_atom": 4.17, "band_gap_eV": 0.87, "gap_is_direct": false, "least_direct_gap_eV": 1.13, "density_g_per_cm3": 7.85, "volume_Å3_per_atom": 16.72, "magnetic_order": "none", "formation_energy_with_spin_orbit_eV_per_atom": -0.233, "band_gap_with_spin_orbit_eV": 0.87, "least_direct_gap_with_spin_orbit_eV": 1.12, "dimensions_of_bonding": 3, "is_polar": false, "nearest_neighbours_Å": {"V–Co": 2.35, "Co–Sb": 2.44}, "neighbours": {"V": "4 Co at 2.35 to 2.50 Å and 6 Sb at 2.83 to 3.01 Å", "Co1": "4 V at 2.50 Å and 4 Sb at 2.52 Å", "Co2": "3 V (1 at 2.35, 1 at 2.43 and 1 at 2.44 Å) and 4 Sb at 2.44 to 2.52 Å", "Sb1": "4 Co at 2.52 Å and 4 V at 2.84 Å", "Sb2": "4 Co at 2.44 to 2.52 Å and 5 V at 2.83 to 3.01 Å"}, "shortest_distances_of_other_pairs_Å": {"Sb–Sb": 3.79, "Co–Co": 3.87, "V–V": 3.97}, "lowest_mixture_of_other_formulas": [{"formula": "VCoSb", "space_group": "F-43m", "share_of_atoms": 0.857, "formation_energy_eV_per_atom": -0.183, "structure_is_from": "the Materials Project"}, {"formula": "CoSb3", "space_group": "Im-3", "share_of_atoms": 0.095, "formation_energy_eV_per_atom": -0.142, "structure_is_from": "the Materials Project"}, {"formula": "Co", "share_of_atoms": 0.048}], "energy_above_that_mixture_meV_per_atom": -65}, "notes_on_the_results": {"notes": ["The formation energy is relative to bcc V, ferromagnetic fcc Co (lower in r²SCAN than its usual form) and rhombohedral Sb.", "The relaxed crystal is itself among the listed phases, one from OQMD.", "No moments survive from a start with parallel spins.", "The band gap is indirect, from the zone-boundary point k = (0.5, 0, 0.5) to the zone-boundary point k = (0.5, 0.5, 0). The least direct gap lies at the zone-boundary point k = (0.5, 0, 0.5). Here k is in the reciprocal axes of the conventional cell.", "Without spin–orbit coupling, a narrow gap in r²SCAN of a compound of Sb, Te, Hg or Tl can be too wide as well as too narrow."]}, "run_times": {"relaxation_and_ground_state": ["The learned potential PET-OMat, first guess at the structure, which DFT may not use (14 atoms): 7 s on 4 vCPUs (Intel Xeon).", "r²SCAN single point, 4 runs (14 atoms): from 10 s (48 k-points) to 48 s (160 k-points) on 4 vCPUs (AMD EPYC), summing to 2.0 min.", "r²SCAN relaxation (14 atoms, 96 k-points, 5 steps): 15 s on 16 vCPUs (AMD EPYC).", "r²SCAN single point with band energies (14 atoms, 96 k-points, bands at 92 k-points): 29 s on 16 vCPUs (AMD EPYC).", "r²SCAN single point with band energies (14 atoms, 96 k-points, bands at 45 k-points): 68 s on 4 vCPUs (AMD EPYC).", "r²SCAN+SOC single point with band energies (14 atoms, 48 k-points, bands at 9 k-points): 23 s on 16 vCPUs (AMD EPYC).", "Together these used 31 vCPU-minutes."]}}